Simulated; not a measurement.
{"formula": "BaTm2CuO5", "space_group": "Pnma", "property": "band gap and magnetic moments under pressure", "method": {"name": "r²SCAN, from cells of slightly less and more volume with the shape and atoms relaxed, at 0 K", "program": "our DFT code", "known_error": "In our tests of r²SCAN on nine mostly stiff crystals without moments, the gap's dE/d ln V was on average 1.0 eV from the measured one and its dE/dP 7 meV per GPa, though a soft crystal's error per GPa can be many times that, and those tests say nothing of a magnet's slopes; none of those tests used our PAW files with 4f in the core."}, "notes": ["With 4f held in the core, the band edges are those of the other electrons, and the real crystal may have a 4f level between them.", "The remaining notes are on the crystal's structure and ground state.", "Tm is calculated as trivalent, with its 4f electrons held in the core, so their moment and levels are left out. Its PAW file is pslibrary's, regenerated with an added f projector that was set by agreement with VASP.", "Tm's empty 4f level may really lie below the conduction band, and narrow the gap.", "r²SCAN can choose the wrong magnetic order, or give one to a crystal that really has none."], "caution": "Some of these results are doubtful; see the notes after them.", "structure": {"cell": {"a": 12.007, "b": 5.594, "c": 7.043}, "sites": [["Ba", "4c", 0.0955, 0.25, 0.0704], ["Tm", "4c", 0.2122, 0.25, 0.6162], ["Tm", "4c", 0.4259, 0.25, 0.898], ["Cu", "4c", 0.3393, 0.25, 0.2844], ["O", "4c", 0.3984, 0.25, 0.5855], ["O", "8d", 0.0677, 0.5046, 0.6624], ["O", "8d", 0.2276, 0.0029, 0.3585]], "relaxed_in": "r²SCAN", "starting_structure": "a calculated one from the Materials Project"}, "values": {"gap_slope_with_pressure_meV_per_GPa": 1.2, "gap_slope_with_log_volume_eV": -0.16, "least_direct_gap_slope_with_log_volume_eV": -0.14, "log_moment_slope_with_log_volume": 0.05, "hydrostatic_bulk_modulus_GPa": 141}, "ground_state": {"method": "r²SCAN", "program": "our DFT code", "energy_above_hull_meV_per_atom": 0, "band_gap_eV": 1.59, "magnetic_order_without_4f_moments": "antiferromagnetic"}, "notes_on_the_results": {"notes": ["With 2% less and more volume (steps of 0.02 in ln V), and the shape and atoms relaxed, in the same magnetic order, the pressure changes by +2.96 and −2.68 GPa, which is a bulk modulus of 141 GPa. Each 1% of volume changes a by 0.28%, b by 0.27% and c by 0.46%.", "The r²SCAN gap changes by +2 meV when squeezed and by −5 meV when stretched, so dE/d ln V is −0.16 eV and dE/dP is 1.2 meV per GPa. The two sides differ, so that slope is rough.", "The least direct gap changes by +1 meV when squeezed and by −5 meV when stretched, so its dE/d ln V is −0.14 eV and its dE/dP is 1.0 meV per GPa. The two sides differ, so that slope is rough.", "The integral of the spin density's size, which is 0.12 μB per atom, changes by −0.09% when squeezed and by +0.10% when stretched, so d ln m/d ln V is 0.05.", "A slope of under 1 eV in the volume is within the method's error, so even its sign is unsure.", "The remaining notes are on the crystal's structure and ground state.", "Without a U, the gap in r²SCAN of a compound with moments on an open d shell can be several times too narrow."]}, "run_times": {"this_property": ["Our DFT code, r²SCAN relaxation in a fixed cell, 7 runs (72 atoms, 48 k-points, spin-polarised): from 78 s (4 steps) to 5.5 min (5 steps) on 16 vCPUs, summing to 22 min.", "Our DFT code, r²SCAN single point with band energies, 3 runs (72 atoms, 48 k-points, spin-polarised): from 1.9 min (bands at 25 k-points) to 2.2 min (bands at 31 k-points) on 16 vCPUs, summing to 6.2 min.", "Together these used 7.6 vCPU-hours."]}}